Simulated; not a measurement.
{"series": "Splitting the dimer of MMe2(NH2), in the gas", "what_changes": "the central atom, M", "about": "These values are gathered from the members' own records, and the series may have further members that aren't given here. A pair of members is compared in the methods that have both. The methods disagree on it if two put it in opposite orders, each by more than any stated margin, and it's otherwise too close to tell if one is within that margin. Signs are counted likewise. A percentage is null where the mean size is within the margin. Agreement between methods doesn't show that they're right.", "quantities": [{"quantity": "the reaction's enthalpy at 298 K, in kJ/mol", "methods_and_checks": ["Single points, in Gaussian bases, on PBE0-D3(BJ) structures, with shared vibrational and spin–orbit terms. CCSD(T) is in a triple-zeta basis, with MP2's correction to quadruple zeta. A member may never have been made. The check that follows covers only the members that are marked as within it. On 20 measured enthalpies of splitting dimers (halides of Li, Na, K, Al, Ga, In, Sn and Fe, and Al2Me6), ωB97M-V is off by a mean of 5 kJ/mol (3.1%), and passes the marks that were set beforehand."], "members": [{"member": "BMe2(NH2)", "note": "The dimer is bridged by 2 NH2.", "ωB97M-V": 43.6, "PBE0-D3(BJ)": 53.8, "r²SCAN-D4": 41.7, "ωB97M(2)": 46.1, "CCSD(T)": 49.4}, {"member": "AlMe2(NH2)", "note": "The dimer is bridged by 2 NH2.", "ωB97M-V": 231.3, "PBE0-D3(BJ)": 240.0, "r²SCAN-D4": 238.0, "ωB97M(2)": 231.4, "CCSD(T)": 234.4}, {"member": "GaMe2(NH2)", "note": "The dimer is bridged by 2 NH2.", "ωB97M-V": 182.7, "PBE0-D3(BJ)": 186.0, "r²SCAN-D4": 187.7, "ωB97M(2)": 187.3, "CCSD(T)": 190.7}, {"member": "InMe2(NH2)", "note": "The dimer is bridged by 2 NH2.", "ωB97M-V": 204.5, "PBE0-D3(BJ)": 202.5, "r²SCAN-D4": 206.4, "ωB97M(2)": 208.6, "CCSD(T)": 209.9}], "agreement": {"margin": 4.0, "all methods": {"on_each_member's_sign": {"agree": 4, "disagree": 0}, "on_each_pair's_order": {"agree": 6, "disagree": 0}}, "PBE0-D3(BJ) against ωB97M-V": {"on_each_member's_sign": {"agree": 4, "disagree": 0}, "on_each_pair's_order": {"agree": 6, "disagree": 0}, "mean_difference": 5.05, "mean_absolute_difference_as_percent_of_the_mean_size": 3.7, "mean_absolute_difference_in_changes_between_members_as_percent_of_their_mean_size": 7.2}, "r²SCAN-D4 against ωB97M-V": {"on_each_member's_sign": {"agree": 4, "disagree": 0}, "on_each_pair's_order": {"agree": 6, "disagree": 0}, "mean_difference": 2.92, "mean_absolute_difference_as_percent_of_the_mean_size": 2.3, "mean_absolute_difference_in_changes_between_members_as_percent_of_their_mean_size": 4.9}, "ωB97M(2) against ωB97M-V": {"on_each_member's_sign": {"agree": 4, "disagree": 0}, "on_each_pair's_order": {"agree": 6, "disagree": 0}, "mean_difference": 2.83, "mean_absolute_difference_as_percent_of_the_mean_size": 1.7, "mean_absolute_difference_in_changes_between_members_as_percent_of_their_mean_size": 2.6}, "CCSD(T) against ωB97M-V": {"on_each_member's_sign": {"agree": 4, "disagree": 0}, "on_each_pair's_order": {"agree": 6, "disagree": 0}, "mean_difference": 5.57, "mean_absolute_difference_as_percent_of_the_mean_size": 3.4, "mean_absolute_difference_in_changes_between_members_as_percent_of_their_mean_size": 2.6}}}]}